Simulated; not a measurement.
{"formula": "InGaTiF6", "space_group": "C2", "property": "lattice thermal conductivity", "of": {"temperature_K": 300}, "method": {"name": "harmonic phonons by finite displacements in r²SCAN+U+rVV10", "program": "Our DFT code for the forces and phonopy 4.13 for the interpolation, with our own scripts for the force constants and sums", "known_error": "In our tests of r²SCAN, 11 of 136 crystals with a measured structure had an imaginary mode, and in 7 crystals whose lowest mode was at 20i to 73i cm⁻¹, VASP's lay within 9 cm⁻¹ of it."}, "notes": ["The remaining notes are on the crystal's structure and ground state.", "In our tests on five chlorides and bromides, the gap in r²SCAN with a U was up to 1.5 eV too narrow. We have tested no fluoride, whose gap may be several eV too narrow."], "caution": "Some of these results are doubtful; see the notes after them.", "values": {"conductivity_W_per_m_K": null}, "structure": {"cell": {"a": 4.959, "b": 13.624, "c": 4.683, "beta": 96.99}, "sites": [["In", "2a", 0, 0, 0], ["Ga", "2b", 0, 0.6598, 0.5], ["Ti", "2a", 0, 0.2865, 0], ["F", "4c", 0.1551, 0.3837, 0.7955], ["F", "4c", 0.1518, 0.1874, 0.7899], ["F", "4c", 0.1823, 0.7802, 0.7309]], "relaxed_in": "r²SCAN+U+rVV10 (U = 1.4 eV on Ti)", "starting_structure": "a calculated one from the Alexandria database"}, "ground_state": {"method": "r²SCAN+U+rVV10", "program": "our DFT code", "energy_above_hull_meV_per_atom": 172, "magnetic_order": "none"}, "notes_on_the_results": {"notes": ["No conductivity was calculated, since the Boltzmann equation needs every phonon to be real.", "There are imaginary modes at 6 of the 6 wavevectors that were calculated. The lowest calculated mode is 37i cm⁻¹ at Γ. It has 44% of its kinetic energy on In, 32% on F and 20% on Ga. F moves furthest. So the crystal would distort at 0 K, unless zero-point motion prevents it. Heat can make such a structure stable, which harmonic phonons can't show.", "The remaining notes are on the crystal's structure and ground state.", "The crystal's relaxation moved far from the starting structure."]}, "run_times": {"this_property": ["Our DFT code, r²SCAN+U+rVV10 single point (9 atoms, 192 k-points): 21 s on 4 vCPUs (AMD EPYC).", "Our DFT code, r²SCAN+U+rVV10 single point, 130 runs: from 7 s (9 atoms, 192 k-points) to 22 s (18 atoms, 96 k-points) on 16 vCPUs (AMD EPYC), summing to 29 min.", "Our DFT code, r²SCAN+U DFPT permittivity and Born charges with their ground state (9 atoms, 108 k-points, further k-points of its own for the field's response): 28 s on 16 vCPUs (AMD EPYC).", "phonopy, phonon spectrum and thermal properties from given force constants (9 atoms): 4 s on 4 vCPUs (AMD EPYC).", "phonopy, phonon density of states from given force constants (9 atoms): 3 s on 4 vCPUs (AMD EPYC).", "Together these used 7.9 vCPU-hours."]}}